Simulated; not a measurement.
{"material": "amorphous SiO₂/largely crystalline HfO₂ with an oxide layer of 50% Ta and 50% W, at 3.6×10¹⁴ cations/cm²", "family": "thinner and thicker dipole layers between amorphous silica and largely crystalline hafnia", "design": {"dopant": "W", "codopant": "Ta", "share": 50, "cations": 4}, "added_cations_1e14_per_cm2": {"Ta": 1.81, "W": 1.81}, "method": "Learned potentials made this structure. NEP89 quenched the two films, and PET-MAD relaxed them, and then, with every mass set to 25 u, melted the middle of the stack at 5000 K, held it at 3200 K for 4.5 ps, cooled it to 1400 K in 9 ps and then to 100 K, and relaxed it. r²SCAN at 500 eV (PAW, Γ point, dipole correction) then relaxed it for up to 12 steps, towards 0.12 eV/Å. Atoms tagged 0 stayed where the potentials put them, and those tagged 2 moved as one body. The undoped stacks' and crystalline oxides' values were calculated beforehand in the DFT code, with the same PAW files. A threshold shift is the vacuum step of a blank, which is the same stack with a layer of HfO₂, less this stack's. The blank's layer has as many cations as this one. What HSE06 adds to the blank is taken from a blank with eight. No cell was tested for whether bonds still join the silica to the hafnia.", "check_against_measurements": "At this dose the method failed its check. With La, Al and Y, mean shifts from the blank were 0.165 V off, where predicting no shift gives 0.166, though the three came out in the measured order. From the stack with no layer, which wasn't the check's zero, they were 0.05 V off. The measured values were interpolated or scaled from other doses, and the other elements and quantities are unchecked at this one. Measured with Ta alone, in other stacks: about +0.1 V from a cap of unknown dose (Sato et al., VLSI Symposium 2008). No measured shift was compared for W.", "limits": "There is no silicon channel, gate metal or fixed charge, and the layer was put at the interface by hand. The potentials have no explicit long-range electrostatics. PET-MAD's energies favour large dipoles more than r²SCAN's do, so it probably exaggerates differences between layers. The slab's free faces can set its gap. The melt's height is fixed by an assumed volume for each oxide, which the added thickness mostly repeats.", "note": "This is one small glass. Its step scatters from glass to glass by 0.6 to 1.2 V, depending on the layer, so only the mean of many is a prediction. A state's shares are as the DFT code divides it among the atoms, and another division would give other shares.", "zero_of_the_shifts": "The blank only adds HfO₂ to HfO₂, which should shift nothing, yet its vacuum step lies 0.21 ± 0.05 V from that of the stack with no layer, for an unknown cause. So the zero of these shifts is unsure by about that much, and those from the blank were mostly more negative than the measured ones. This layer's mean shift is negative from the blank and positive from the stack with no layer, so the calculation doesn't show which way it moves a threshold.", "threshold_shift_of_all_cells_V": {"mean": -0.165, "standard_error": 0.078, "cells": 126, "mean_from_the_stack_with_no_layer": 0.047}, "r2SCAN": {"vacuum_step_hafnia_less_silica_eV": -0.96, "slab_gap_eV": 3.173, "highest_filled_state_shares": {"Si": 0.01, "O": 0.95, "Hf": 0.04, "W": 0.0, "Ta": 0.0}, "lowest_empty_state_shares": {"Si": 0.02, "O": 0.4, "Hf": 0.03, "W": 0.55, "Ta": 0.0}, "threshold_shift_V": -0.396, "largest_force_left_eV_per_angstrom": 0.349, "dopants": {"Ta": {"effective_coordination_number": 5.74, "oxygen_bond_angstrom": 1.977, "share_of_its_oxygens_on_Si": 0.31, "share_of_its_oxygens_on_Hf": 0.62}, "W": {"effective_coordination_number": 4.33, "oxygen_bond_angstrom": 1.801, "share_of_its_oxygens_on_Si": 0.67, "share_of_its_oxygens_on_Hf": 0.11}}, "Si_O_Si_bridges": 40, "oxygens_on_one_Si": 16, "O_O_bonds": 0}, "structure_from_the_learned_potentials": {"cell_angstrom": [10.5, 10.5, 28.0], "elements": "Si Si O O O O Si Si O Si Si Si O O Si O O O O O Si Si Si O Si Si O O Si Si O Si O O O O O Si Si O O O O O O O O O O O Si O Si O O O Si O O O Si O O O O O O O O Si Si O O O O O O O O Hf Hf O Hf Hf O O Hf O O Hf Hf O O O Hf O O O O O O O Hf O O Hf Hf Hf Hf O O Hf Hf O O O Hf Hf O O O O O O Hf O O Hf Hf O O O O Hf O O Hf O O O Hf O Hf O W O O W Ta O O O O O Ta O O O O", "tags": "010100010111011111010101011000001110111100011011101101011010000110011010122222112222222112211212121211111112222112212221112122121212211111221111111111111111111", "positions_angstrom": [[0.085, 1.847, 6.118], [0.959, 7.975, 9.01], [5.733, 1.923, 8.781], [0.006, 1.173, 14.043], [9.48, 2.924, 5.487], [9.494, 8.159, 6.058], [8.336, 3.964, 6.114], [3.987, 6.523, 13.785], [6.788, 7.422, 5.828], [3.012, 3.975, 10.897], [6.86, 1.869, 9.946], [3.425, 0.153, 13.885], [6.843, 3.628, 5.539], [3.198, 5.565, 10.662], [4.475, 6.566, 10.828], [0.393, 1.262, 11.202], [5.795, 5.646, 10.764], [10.302, 6.363, 13.026], [8.656, 5.58, 6.01], [0.362, 5.709, 15.606], [0.212, 9.227, 6.409], [0.111, 2.899, 11.365], [4.4, 2.756, 8.386], [9.764, 3.162, 12.727], [8.275, 7.118, 6.49], [8.849, 6.709, 9.431], [1.069, 8.736, 10.47], [4.267, 8.167, 5.047], [3.259, 9.254, 5.797], [3.869, 7.798, 8.165], [1.657, 8.867, 5.686], [5.261, 3.991, 5.8], [4.264, 10.213, 15.143], [8.12, 5.295, 9.642], [2.377, 6.627, 14.023], [4.216, 2.88, 5.175], [4.311, 7.178, 12.315], [5.9, 0.555, 12.528], [7.185, 4.846, 10.884], [3.405, 3.25, 9.521], [1.594, 2.156, 5.569], [10.28, 0.24, 5.922], [2.362, 7.375, 8.593], [4.594, 7.69, 9.638], [9.922, 9.471, 12.787], [8.092, 7.309, 8.11], [8.27, 1.628, 9.198], [8.995, 9.897, 10.223], [6.736, 10.226, 13.593], [3.715, 9.208, 7.368], [9.55, 2.457, 14.228], [8.868, 7.345, 10.934], [5.203, 6.975, 5.726], [6.906, 3.27, 10.768], [8.313, 3.641, 7.694], [7.962, 5.266, 12.239], [8.792, 6.672, 12.451], [0.012, 2.103, 7.72], [10.425, 6.736, 9.016], [4.516, 6.73, 7.166], [3.172, 1.799, 5.846], [5.078, 5.465, 5.1], [3.427, 1.845, 7.457], [1.52, 3.67, 11.418], [9.953, 3.376, 9.953], [3.462, 0.288, 5.29], [4.916, 3.97, 7.413], [5.156, 7.048, 14.754], [6.492, 0.719, 11.036], [9.313, 2.744, 8.588], [0.775, 6.624, 14.333], [0.502, 9.185, 8.028], [5.818, 9.523, 18.753], [4.412, 4.306, 21.14], [1.936, 2.551, 22.898], [4.745, 6.056, 22.952], [9.994, 2.549, 22.953], [1.936, 6.054, 22.899], [5.814, 2.797, 18.774], [6.953, 4.536, 18.893], [3.302, 9.553, 21.425], [7.185, 9.555, 22.897], [5.89, 7.802, 22.527], [0.638, 4.298, 22.528], [4.412, 0.804, 21.141], [1.884, 7.804, 20.939], [0.637, 7.8, 22.526], [3.054, 4.0, 17.223], [5.836, 2.109, 13.201], [0.64, 0.799, 22.528], [8.553, 9.552, 21.425], [8.317, 2.543, 19.288], [3.187, 8.151, 17.186], [9.664, 0.801, 21.14], [4.325, 2.518, 17.464], [7.135, 7.8, 20.94], [5.937, 1.001, 16.988], [1.936, 9.551, 22.898], [8.238, 7.685, 17.26], [7.186, 6.055, 22.9], [8.314, 6.101, 19.348], [3.111, 9.552, 19.345], [7.068, 7.547, 15.091], [0.042, 4.668, 18.0], [5.852, 6.146, 18.52], [1.962, 7.897, 18.71], [1.862, 0.682, 18.836], [3.301, 6.056, 21.425], [5.887, 0.802, 22.528], [4.744, 9.552, 22.952], [7.182, 2.551, 22.897], [4.492, 9.611, 17.083], [9.606, 9.333, 17.592], [9.995, 6.05, 22.95], [1.885, 4.303, 20.942], [3.989, 3.319, 11.975], [8.551, 2.549, 21.426], [8.552, 6.05, 21.425], [4.742, 2.556, 22.953], [7.886, 7.657, 13.325], [3.28, 0.801, 17.372], [0.155, 7.459, 17.71], [9.662, 4.298, 21.141], [0.654, 10.367, 16.527], [3.302, 2.555, 21.425], [7.134, 0.802, 20.941], [3.096, 2.507, 19.325], [5.887, 4.304, 22.529], [7.255, 0.365, 15.45], [7.132, 4.304, 20.942], [8.265, 6.022, 15.46], [1.885, 0.805, 20.94], [9.663, 7.801, 21.138], [6.936, 7.772, 18.861], [8.33, 9.577, 19.225], [0.414, 8.077, 14.884], [7.028, 0.863, 18.774], [0.662, 2.275, 18.507], [4.413, 7.804, 21.138], [9.994, 9.55, 22.952], [9.521, 2.807, 17.514], [2.613, 6.043, 19.251], [1.876, 4.194, 18.749], [6.33, 9.063, 16.21], [4.436, 3.073, 13.835], [4.197, 4.895, 13.85], [4.981, 3.083, 15.553], [10.378, 9.984, 11.18], [9.488, 5.988, 16.926], [3.11, 1.839, 14.052], [2.013, 9.934, 13.764], [0.582, 9.617, 18.959], [8.885, 9.624, 15.464], [8.178, 4.379, 17.33], [0.311, 9.952, 14.735], [8.529, 0.87, 17.321], [4.333, 0.085, 12.519], [10.038, 3.132, 15.61], [8.052, 1.962, 14.569]]}, "structure_after_r2SCAN": {"cell_angstrom": [10.5, 10.5, 28.0], "elements": "Si Si O O O O Si Si O Si Si Si O O Si O O O O O Si Si Si O Si Si O O Si Si O Si O O O O O Si Si O O O O O O O O O O O Si O Si O O O Si O O O Si O O O O O O O O Si Si O O O O O O O O Hf Hf O Hf Hf O O Hf O O Hf Hf O O O Hf O O O O O O O Hf O O Hf Hf Hf Hf O O Hf Hf O O O Hf Hf O O O O O O Hf O O Hf Hf O O O O Hf O O Hf O O O Hf O Hf O W O O W Ta O O O O O Ta O O O O", "tags": "010100010111011111010101011000001110111100011011101101011010000110011010122222112222222112211212121211111112222112212221112122121212211111221111111111111111111", "positions_angstrom": [[0.085, 1.847, 6.118], [0.984, 8.014, 9.047], [5.733, 1.923, 8.781], [0.219, 1.554, 14.005], [9.48, 2.924, 5.487], [9.494, 8.159, 6.058], [8.336, 3.964, 6.114], [3.87, 6.755, 13.69], [6.788, 7.422, 5.828], [3.086, 4.09, 10.844], [6.856, 1.948, 9.968], [3.522, 0.466, 13.894], [6.843, 3.628, 5.539], [3.292, 5.661, 10.569], [4.512, 6.705, 10.811], [0.535, 1.421, 11.154], [5.861, 5.83, 10.854], [10.222, 6.674, 13.011], [8.656, 5.58, 6.01], [0.058, 6.237, 15.596], [0.212, 9.227, 6.409], [0.206, 3.048, 11.284], [4.4, 2.756, 8.386], [9.844, 3.404, 12.609], [8.275, 7.118, 6.49], [8.86, 6.749, 9.425], [1.145, 8.812, 10.486], [4.267, 8.167, 5.047], [3.259, 9.254, 5.797], [3.869, 7.798, 8.165], [1.657, 8.867, 5.686], [5.261, 3.991, 5.8], [4.321, 10.586, 15.2], [8.152, 5.329, 9.653], [2.27, 6.624, 13.959], [4.216, 2.88, 5.175], [4.174, 7.426, 12.223], [6.026, 0.705, 12.629], [7.204, 4.942, 10.9], [3.412, 3.276, 9.506], [1.594, 2.156, 5.569], [10.28, 0.24, 5.922], [2.362, 7.375, 8.593], [4.641, 7.784, 9.594], [9.955, 9.778, 12.798], [8.092, 7.309, 8.11], [8.27, 1.677, 9.244], [9.162, 10.033, 10.195], [6.813, 10.368, 13.766], [3.715, 9.208, 7.368], [9.702, 2.791, 14.145], [8.798, 7.471, 10.87], [5.203, 6.975, 5.726], [6.854, 3.379, 10.739], [8.313, 3.641, 7.694], [8.006, 5.365, 12.244], [8.716, 6.846, 12.393], [0.012, 2.103, 7.72], [10.445, 6.776, 9.066], [4.516, 6.73, 7.166], [3.172, 1.799, 5.846], [5.078, 5.465, 5.1], [3.427, 1.845, 7.457], [1.59, 3.849, 11.367], [10.007, 3.452, 9.88], [3.462, 0.288, 5.29], [4.916, 3.97, 7.413], [4.877, 7.507, 14.694], [6.616, 0.83, 11.133], [9.313, 2.744, 8.588], [0.7, 6.949, 14.292], [0.502, 9.185, 8.028], [6.006, 10.232, 18.821], [4.637, 4.986, 21.114], [2.16, 3.231, 22.872], [4.969, 6.736, 22.926], [10.219, 3.229, 22.927], [2.16, 6.734, 22.873], [6.027, 3.457, 18.717], [7.129, 5.199, 18.877], [3.526, 10.233, 21.399], [7.409, 10.235, 22.871], [6.114, 8.482, 22.501], [0.863, 4.978, 22.502], [4.637, 1.484, 21.115], [2.109, 8.484, 20.914], [0.862, 8.48, 22.5], [3.241, 4.658, 17.187], [5.959, 2.274, 13.252], [0.865, 1.479, 22.502], [8.777, 10.232, 21.399], [8.551, 3.209, 19.243], [3.411, 8.706, 17.214], [9.889, 1.48, 21.114], [4.507, 3.175, 17.434], [7.359, 8.48, 20.914], [6.14, 1.565, 16.976], [2.16, 10.231, 22.872], [8.58, 8.493, 17.577], [7.411, 6.735, 22.874], [8.574, 6.688, 19.271], [3.363, 10.229, 19.275], [6.738, 8.163, 14.828], [0.194, 5.311, 17.999], [6.054, 6.83, 18.567], [2.153, 8.527, 18.69], [2.088, 1.364, 18.836], [3.526, 6.735, 21.399], [6.112, 1.482, 22.502], [4.968, 10.232, 22.926], [7.407, 3.231, 22.871], [4.611, 10.235, 17.185], [9.858, 10.024, 17.667], [10.22, 6.73, 22.924], [2.109, 4.982, 20.916], [4.1, 3.468, 11.917], [8.776, 3.229, 21.4], [8.777, 6.73, 21.399], [4.966, 3.236, 22.927], [7.732, 7.819, 13.167], [3.461, 1.477, 17.333], [0.42, 8.084, 17.679], [9.887, 4.978, 21.115], [0.951, 10.8, 16.468], [3.526, 3.235, 21.399], [7.359, 1.482, 20.915], [3.297, 3.184, 19.301], [6.112, 4.984, 22.503], [7.467, 0.82, 15.55], [7.357, 4.984, 20.916], [7.971, 6.987, 15.803], [2.109, 1.485, 20.914], [9.888, 8.481, 21.112], [7.07, 8.507, 18.862], [8.539, 10.353, 19.278], [0.663, 8.468, 14.754], [7.253, 1.541, 18.77], [0.888, 2.904, 18.373], [4.638, 8.484, 21.112], [10.219, 10.23, 22.926], [9.728, 3.498, 17.446], [2.809, 6.692, 19.235], [2.052, 4.866, 18.706], [6.458, 9.499, 16.349], [4.59, 3.368, 13.765], [4.396, 5.206, 13.663], [5.107, 3.525, 15.484], [10.518, 10.142, 11.186], [9.448, 6.732, 17.077], [3.264, 2.167, 14.033], [2.115, 10.31, 13.657], [0.814, 10.299, 19.012], [9.106, 10.129, 15.523], [8.322, 5.007, 17.273], [0.454, 10.329, 14.737], [8.725, 1.483, 17.273], [4.468, 0.263, 12.57], [10.13, 3.574, 15.487], [8.202, 2.268, 14.444]]}, "run_times": ["melt and quench of 2 cells with the learned potential PET-MAD, 64 runs (159 atoms): 2,509 to 5,052 s each on 4 vCPUs (AMD EPYC, Intel Xeon).", "r²SCAN relaxation, 128 runs (159 atoms): 104 to 680 s each on 16 vCPUs (AMD EPYC, Intel Xeon).", "HSE06 single point, 4 runs (159 atoms): 399 to 726 s each on 16 vCPUs (AMD EPYC)."]}